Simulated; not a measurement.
{"formula": "C10H14Cl2CoN2O2", "space_group": "P-1", "property": "Bader charges", "method": {"name": "r²SCAN+rVV10, with Bader's analysis of the density", "program": "our DFT code", "known_error": "In our tests on over 100 crystals, our DFT code's and VASP's mean charges of an element differed by 0.01 e in the median, and by about 0.3 e at most, in perchlorates, where our DFT code's match a calculation with all the electrons."}, "notes": ["Sites are numbered by element in the order of the structure's list, and are given only where an element's atoms differ by 0.05 e or more.", "A Bader charge is not an oxidation state: in a salt it's usually smaller, and in an alloy it also counts how the atoms share the space.", "Our own script averages the atoms' charges, and gives any maximum of the density on a bond between two like atoms of a non-metal or metalloid to those atoms.", "The remaining notes are on the crystal's structure and ground state.", "Without a U, the gap in r²SCAN+rVV10 of a compound with moments on an open d shell can be several times too narrow.", "r²SCAN+rVV10 can choose the wrong magnetic order, or give one to a crystal that really has none."], "values": {"mean_charges_e": {"N": -1.34, "H": 0.24, "Co": 1.36, "C": 0.2, "O": -1.24, "Cl": -0.73}, "charges_of_unlike_sites_e": {"H1": 0.1, "H2": 0.62, "H3": 0.07, "H4": 0.09, "H5": 0.08, "H6": 0.62, "H7": 0.07, "C1": -0.02, "C2": -0.01, "C3": 0.53, "C4": 0.52, "C5": -0.03}, "mean_basin_volumes_Å3": {"N": 12.5, "H": 4.8, "Co": 9.8, "C": 10.1, "O": 16.6, "Cl": 31.0}}, "structure": {"cell": {"a": 6.098, "b": 6.448, "c": 8.397, "alpha": 108.15, "beta": 103.51, "gamma": 97.77}, "sites": [["N", "2i", 0.0284, 0.148, 0.2672], ["H", "2i", 0.0895, 0.3827, 0.7628], ["H", "2i", 0.2475, 0.4074, 0.047], ["H", "2i", 0.2975, 0.7878, 0.4564], ["H", "2i", 0.3246, 0.9267, 0.7736], ["H", "2i", 0.3834, 0.2327, 0.333], ["H", "2i", 0.4161, 0.2469, 0.0038], ["H", "2i", 0.4398, 0.3916, 0.6555], ["Co", "1a", 0, 0, 0], ["C", "2i", 0.0733, 0.3165, 0.6241], ["C", "2i", 0.1425, 0.7755, 0.4979], ["C", "2i", 0.1579, 0.8555, 0.6747], ["C", "2i", 0.2378, 0.2349, 0.386], ["C", "2i", 0.2675, 0.3223, 0.5643], ["O", "2i", 0.2746, 0.2591, 0.0395], ["Cl", "2i", 0.2739, 0.7622, 0.0704]], "relaxed_in": "r²SCAN+rVV10", "starting_structure": "a measured one from the Crystallography Open Database"}, "ground_state": {"method": "r²SCAN+rVV10", "program": "our DFT code", "energy_above_hull_meV_per_atom": 167, "magnetic_order": "antiferromagnetic"}, "notes_on_the_results": {"notes": ["The remaining notes are on the crystal's structure and ground state.", "Its volume ends 6% smaller than in the measured structure from which it began. The calculation leaves out thermal and zero-point expansion."]}, "run_times": {"this_property": ["Our DFT code, r²SCAN+rVV10 single point with Bader charges (62 atoms, 72 k-points, spin-polarised): 2.7 min on 16 vCPUs (AMD EPYC)."]}}